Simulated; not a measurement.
{"formula": "ScCo5Ga7", "space_group": "Imm2", "property": "magnetocrystalline anisotropy and orbital moments", "method": {"name": "r²SCAN with spin–orbit coupling, in the projected form, by second variation, summed by tetrahedra, without the spins' canting", "program": "dft", "known_error": "On 20 ferromagnetic metals in our tests, given their measured structures and orders, it had the measured easy direction for 16 and the anisotropy constant within a factor of two for 10, but another order can reverse its sign. r²SCAN has no unique form for spins that can tilt. On 60 random magnets with small cells, in the DFT code but with smearing, older PAW data and coarser k-meshes, the spin–orbit part in its multicollinear form, which we trust less, differed from the projected form's by a median of 21%, and had the other sign for 6."}, "notes": ["The anisotropy is for 0 K, and includes the dipolar energy. We haven't tested the orbital moments against measurements.", "An element's sites are numbered as they come in the structure.", "The remaining notes are on the crystal's structure and ground state.", "r²SCAN puts the magnetic metals Cr, Fe and Co too low in energy beside many of their compounds, so one that has been made can seem unstable, most of all where that element is among its competing phases.", "r²SCAN can give a metal moments that are too large, or that the real one lacks, and can choose the wrong order."], "caution": "Some of these results are doubtful; see the notes after them.", "structure": {"cell": {"a": 4.891, "b": 8.593, "c": 8.388}, "sites": [["Sc", "2a", 0, 0, 0], ["Co", "2b", 0, 0.5, 0.2728], ["Co", "8e", 0.2448, 0.2567, 0.7523], ["Ga", "2a", 0, 0, 0.3512], ["Ga", "2a", 0, 0, 0.6676], ["Ga", "2b", 0, 0.5, 0.7311], ["Ga", "4d", 0, 0.3068, 0.4922], ["Ga", "4d", 0, 0.3422, 0.0162]], "relaxed_in": "r²SCAN", "starting_structure": "a calculated one from the Alexandria database"}, "values": {"anisotropy_constant_MJ_per_m3": 0.018, "anisotropy_energy_meV_per_magnetic_atom": 0.0039, "hard_axis": "a", "direction_is_clear_of_the_k_point_error": false, "spin_magnetisation_T": 0.41, "orbital_moments_μB": {"spins along c": {"Co1": 0.072, "Co2": 0.068, "Ga1": -0.002, "Ga2": -0.003, "Ga3": -0.003, "Ga4": 0.0, "Ga5": -0.001}, "spins along b": {"Co1": 0.081, "Co2": 0.069, "Ga1": -0.001, "Ga2": 0.0, "Ga3": 0.001, "Ga4": -0.003, "Ga5": -0.003}}}, "ground_state": {"method": "r²SCAN", "program": "dft", "energy_above_hull_meV_per_atom": 44, "magnetic_order": "ferromagnetic"}, "notes_on_the_results": {"notes": ["Spin–orbit coupling is added to the collinear state by second variation. In r²SCAN the spin moments within atomic spheres are Co1 1.35, Co2 1.40, Ga1 −0.03, Ga2 −0.03, Ga4 −0.03, Ga5 −0.03 μB.", "The easiest direction comes out as c. Spins along b cost 0.0039 meV per magnetic atom more, and along a, the hardest, 0.2706. The barrier between the first two is K = 0.018 MJ/m³, to within about 0.014 from the k-points and how they are summed. K is too near its error, so which direction is easier isn't settled.", "In meV per magnetic atom, the energy along b less that along c is made of +0.0095 from spin–orbit coupling in second variation with smearing, +0.0035 from removing the smearing and −0.0091 from the dipolar fields between the atoms (without a sample's shape). Half the change in each element's spin–orbit energy is Sc −0.0026, Co −0.0076, Ga +0.0196. That splits what two elements cause together equally between them, and would add up to the first part if second order were exact.", "Orbital moments are means over a site's atoms, projected on orthogonalised (Löwdin) atomic orbitals, in second variation, and positive where parallel to the atom's spin.", "The anisotropy field 2|K|/M would be 0.108 T and the hardness 0.36, but no field, magnetic hardness or energy product is given as a value, since K's sign isn't settled.", "The dipolar part is summed over the spin density of the run without spin–orbit coupling. It leaves out each atom's field on itself, taking an atom to be all the points that lie nearest to it. With touching spheres as the atoms, it would be −0.0089 meV per magnetic atom, in place of −0.0091.", "In its projected form, r²SCAN sees the spin density only along the direction that is being tested, so a tilt of the spins away from that direction has no exchange field. Symmetry lets the spins cant when they lie along some of these directions. The projected form leaves out the energy of that canting, which can exceed the whole anisotropy, and reverse its sign.", "The finest k-mesh has 8,748 points. The directions' energies are summed on it by tetrahedra, which have no smearing but converge more slowly with the k-mesh. The density, the spin and orbital moments and the elements' shares have a Gaussian smearing of 0.1 eV. The PAW data and the cutoff, of 561 eV, are the defaults of the DFT code."]}, "run_times": {"this_property": ["r²SCAN single point (13 atoms, 324 k-points, spin-polarised): 1.7 min on 8 vCPUs (Intel Xeon).", "NumPy and SciPy, dipolar sum over the spin density: 10 s on 8 vCPUs (Intel Xeon).", "r²SCAN single point with force-theorem magnetic anisotropy, continued from the converged state, 2 runs (13 atoms, 324 k-points, spin-polarised): 14 min (2,592-point k-mesh for the non-self-consistent bands) and 35 min (8,748-point k-mesh for the non-self-consistent bands) on 8 vCPUs (Intel Xeon).", "Together these used 6.8 vCPU-hours."]}}